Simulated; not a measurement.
{"formula": "FeCu3", "space_group": "R-3m", "property": "plasma frequency and Fermi velocity", "method": {"name": "r²SCAN", "program": "The DFT code and BoltzTraP2 26.3.1", "known_error": "In our tests on 28 metals, its plasma frequencies missed the measured ones by 13% in the median and were mostly too high, most of all in the magnets Fe and FeSn, at 1.7 and 2.6 times the measured."}, "notes": ["BoltzTraP2 interpolated the bands from 484 irreducible k-points. The sums over the Fermi surface are at 300 K, without spin–orbit coupling. The plasma frequency is Drude's, unscreened. All electrons are taken to have one mean free path λ, which isn't calculated. Correlations that make electrons heavier are left out.", "These are the figures of the magnetic order that is given, and can change much with that order.", "The remaining notes are on the crystal's structure and ground state.", "r²SCAN puts the magnetic metals Cr, Fe and Co too low in energy beside many of their compounds, so one that has been made can seem unstable, most of all where that element is among its competing phases.", "r²SCAN can give a metal moments that are too large, or that the real one lacks, and can choose the wrong order."], "values": {"plasma_frequency_eV": 7.07, "rms_fermi_velocity_1e5_m_per_s": 7.02, "resistivity_times_mean_free_path_1e-16_ohm_m2": 8.13, "lowest_plasma_frequency_eV": 6.4, "highest_plasma_frequency_eV": 7.38, "resistivity_times_mean_free_path_along_best_axis_1e-16_ohm_m2": 7.28, "resistivity_times_mean_free_path_along_worst_axis_1e-16_ohm_m2": 10.6, "spin_polarisation_of_current_percent": 53}, "structure": {"cell": {"a": 2.531, "c": 25.144}, "sites": [["Fe", "3a", 0, 0, 0], ["Cu", "3b", 0, 0, 0.5], ["Cu", "6c", 0, 0, 0.249]], "relaxed_in": "r²SCAN", "starting_structure": "a calculated one from the Alexandria database"}, "ground_state": {"method": "r²SCAN", "program": "dft", "energy_above_hull_meV_per_atom": 87, "magnetic_order": "ferromagnetic"}, "notes_on_the_results": {"notes": ["The plasma frequency is 7.38 eV in the ab plane and 6.40 along c, with a root mean square of 7.07.", "The resistivity times λ is 7.28 × 10⁻¹⁶ Ω m² in the ab plane and 10.6 along c, with a harmonic mean of 8.13.", "The mean plasma frequency is 6.18 eV for the majority spin and 3.44 eV for the minority spin, which add in squares. In these sums the two spins have 0.14 and 0.31 states per eV and atom, with root-mean-square velocities of 10.9 and 4.13 × 10⁵ m/s. With one relaxation time, the current's spin polarisation is 53%, in favour of the majority spin."]}, "run_times": {"this_property": ["r²SCAN single point with band energies, 3 runs (4 atoms, 5,400 k-points, spin-polarised): from 17 s (bands at 484 k-points) to 22 s (bands at 170 k-points) on 16 vCPUs (Intel Xeon), summing to 57 s.", "BoltzTraP2, band interpolation and Boltzmann transport, 2 runs (4 atoms, 10 bands): 14 s (170 irreducible k-points) and 16 s (484 irreducible k-points) on 4 vCPUs (AMD EPYC).", "Together these used 17 vCPU-minutes."]}}